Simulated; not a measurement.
{"formula": "Mg2Rh5ZnB2", "space_group": "P4/mbm", "property": "pair of antisites", "of": {"defect": "Mg and Zn on each other's sites", "charge": 0}, "method": {"name": "r²SCAN supercell, relaxed in a fixed cell", "program": "dft", "known_error": "It wasn't checked against measurement; in our tests larger cells changed it by up to 0.52 eV, and may change it by more where the two atoms aren't neighbours or leave their sites."}, "notes": ["Two nearby atoms of unlike elements, from among B, Mg, Rh and Zn, were exchanged in a supercell of 80 atoms that repeats every 11.0 Å, and all atoms were relaxed in the fixed cell.", "An element's sites are numbered in the order in which the structure lists them."], "structure": {"cell": {"a": 9.329, "c": 2.907}, "sites": [["Mg", "4g", 0.1761, 0.6761, 0], ["Rh", "2c", 0, 0.5, 0.5], ["Rh", "8j", 0.071, 0.2162, 0.5], ["Zn", "2a", 0, 0, 0], ["B", "4g", 0.3727, 0.8727, 0]], "relaxed_in": "r²SCAN", "starting_structure": "a calculated one from the Materials Cloud three-dimensional crystals database, as copied in the data set Massive Atomic Diversity"}, "values": {"energy_to_exchange_two_nearby_atoms_eV": 1.07}, "ground_state": {"method": "r²SCAN", "program": "dft", "energy_above_hull_meV_per_atom": 0, "magnetic_order": "none"}, "notes_on_the_results": {"notes": ["The cheapest pair that stays exchanged is Mg–Zn (3.44 Å), whose exchange takes 1.07 eV.", "The mean distance to the atoms that were nearest to each site goes from 2.78 to 2.77 Å with Zn on Mg's site (6 Rh and 3 B, which end at 2.57 to 2.95 Å) and from 2.57 to 2.60 Å with Mg on Zn's site (8 Rh).", "A learned potential (PET-OMat) gave DFT its first guesses, and found no other low minimum by pushing the atoms around this pair, leaving aside any in which it goes back. Also relaxed: B–Mg (4.08 Å), 2.50 eV higher; B–Mg (2.59 Å), 5.37 eV higher. Part of that comparison is only on the relaxation's coarser k-points. B–Rh2 (2.13 Å), B–Rh1 (2.22 Å), B–Mg (2.87 Å) and B–Rh2 (4.63 Å) don't count, since on relaxing one of the two atoms goes back to its own site, or to another site of its element, or a like atom takes the site that it left. Further pairs were relaxed only with that potential, which puts Rh2–Zn (2.57 Å), Mg–Rh2 (2.80 Å), Mg–Rh2 (2.90 Å) and 8 more higher, though it can misrank them."]}, "run_times": {"this_property": ["The learned potential PET-OMat, relaxations of a supercell with an antisite pair, 2 runs (80 atoms): 53 s (11 defect positions) and 80 s (7 defect positions) on 16 vCPUs (AMD EPYC).", "r²SCAN relaxation in a fixed cell, 9 runs (80 atoms, 3×3×3 k-mesh): from 81 s (4 steps) to 7.3 min (18 steps) on 16 vCPUs, summing to 30 min.", "r²SCAN single point, 17 runs: from 31 s (20 atoms, 768 k-points) to 9.1 min (80 atoms, 192 k-points) on 16 vCPUs, summing to 55 min.", "r²SCAN single point (20 atoms, 108 k-points): 21 s on 4 vCPUs (Intel Xeon).", "Together these used 23 vCPU-hours.", "Its runs, timed or not, include those on the perfect crystal."]}}